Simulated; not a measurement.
{"formula": "CdS", "space_group": "P6_3mc", "property": "point defect", "of": {"defect": "interstitial Cd"}, "method": {"name": "HSE06 supercell at one k-point, with the atoms relaxed from where r²SCAN+rVV10 left them after a search in PBEsol, and corrected for its size, with r²SCAN+rVV10's changes of energy in a larger supercell of 96 atoms", "program": "VASP 6.6.1, with our DFT code for the band gap and the permittivities, and pydefect 0.10.1 for the correction", "known_error": "This sort of defect wasn't checked systematically, but donors' levels deeper than 0.1 eV were 0.3 eV from measured ones on average, and anion vacancies' 0.5 eV; those tests had no larger supercell and no relaxation in the hybrid."}, "notes": ["Charges from +2 to 0 were calculated, in a supercell of 48 atoms whose images lie 10.7 Å apart. There, at one mean-value k-point, away from Γ, VASP relaxed eight defect structures with PBEsol, and then, with r²SCAN+rVV10, the best at each charge that the defect held. A relaxation stops, often at its first step in the second functional, once it is predicted to gain under 4 meV more in the first or 8 meV in the second, and that gain is counted. One that runs out of steps may have up to 50 meV left. The size correction (after Kumagai and Oba) uses a static permittivity of 8.5 to 9.1 by axis.", "Each charge's spin was chosen in PBEsol, at a k-point that splits degenerate levels, so a higher one may be the true one. Only the nearest neighbours are listed, so longer bonds may be left out.", "The remaining notes are on the crystal's structure and ground state.", "The gap in r²SCAN+rVV10 is typically 20 to 30% too narrow, by our tests."], "caution": "Some of these results are doubtful; see the notes after them.", "values": {"host_band_gap_eV": 2.23, "stable_charges": [2, 1, 0], "further_charges_may_be_stable": true, "transition_levels": [{"charges": "+2/+1", "above_valence_band_eV": 1.9, "below_conduction_band_eV": 0.33}, {"charges": "+1/0", "above_valence_band_eV": 2.12, "below_conduction_band_eV": 0.11}], "capture_of_a_carrier": {"charge_before": 1, "captures": "hole", "zero_phonon_line_eV": 1.9, "relaxation_energy_eV": 0.56, "mean_phonon_energy_meV": 26, "huang_rhys_factor": 21.7, "classical_barrier_to_nonradiative_capture_eV": 0.82, "emission_peak_if_radiative_eV": 1.35, "emission_width_at_300_K_eV": 0.41}}, "structure": {"cell": {"a": 4.145, "c": 6.733}, "sites": [["Cd", "2b", "1/3", "2/3", 0], ["S", "2b", "1/3", "2/3", 0.377]], "relaxed_in": "r²SCAN+rVV10", "starting_structure": "a measured one from the Crystallography Open Database"}, "ground_state": {"method": "r²SCAN+rVV10", "program": "our DFT code", "energy_above_hull_meV_per_atom": 0, "magnetic_order": "none"}, "notes_on_the_results": {"notes": ["VASP then relaxed the perfect cell and three of the defect's structures in HSE06, on the same lattice but without dispersion forces. The perfect cell's atoms hardly moved. The valence-band top is the perfect cell's highest level, moved by r²SCAN's step from its k-point to the true top, and the gap of 2.2 eV is HSE06's by our DFT code.", "With r²SCAN+rVV10, VASP also relaxed the states that are stable or nearly so in a larger supercell, of 96 atoms whose images lie 13.5 Å apart, and corrected them likewise. That changed their energies by +0.07 eV at +2, −0.04 eV at +1 and −0.08 eV at 0. HSE06 wasn't run in that cell, and its energies at those charges are given the same changes. A still larger cell might move a level by up to as much again, either way.", "As the Fermi level rises through the gap, the defect's charge goes from +2 to +1, then 0. (+2/+1) lies 1.90 eV above the valence-band top and 0.33 eV below the conduction-band bottom. (+1/0) lies 2.12 eV above the valence-band top and 0.11 eV below the conduction-band bottom. No negative state was found to be stable in the gap.", "Counting from the valence-band top, the study from r²SCAN+rVV10's energies, in the same gap, has (+2/+1) at 1.82 eV; (+1/0) at 1.99 eV.", "At a charge of +2, it has 6 S at 2.66 to 2.97 Å and 3 Cd at 2.99 Å. At a charge of +1, with one unpaired electron and 37% of the atoms' spin on one Cd, it has 6 S at 2.68 to 3.26 Å and 6 Cd at 2.92 to 3.26 Å. At a charge of 0, it has 6 S at 2.82 to 3.38 Å and 6 Cd at 2.84 to 3.16 Å.", "The defect's own relaxation in HSE06 gained 0.00 eV at +2, 0.00 eV at +1 and 0.00 eV at 0.", "At a charge of +1 the defect can capture a hole from the valence-band top, which frees 1.90 eV. The atoms then move, by 6.0 amu^½ Å in mass-weighted distance, and give 0.56 eV to phonons, so the emission peaks at 1.35 eV. Of that relaxation, 0.15 eV is the correction for the cell's size, mostly for the ions' polarisation beyond it. The motion and its forces are only those within the cell. By the forces that set off that motion, the phonons' mean energy is 26 meV, and so the Huang–Rhys factor is 22. That makes the band 0.28 eV wide at half its height in the cold, and 0.41 eV at 300 K. The two states' parabolas cross 0.82 eV up, which is the classical barrier to capture without light. Any error in HSE06's gap passes into these energies. Stiff modes rule the phonons' mean energy, so the Huang–Rhys factor is a lower bound. In our one test, HSE06 put the emission of C in GaN 0.6 eV too low.", "No run was made at a negative charge, since the search stops where PBEsol shows no level of the defect's own for more electrons, so such a state isn't ruled out.", "The charge +1 is stable by only 0.11 eV, which is within this method's error, so it may not be stable at all."]}, "run_times": {"this_property": ["Our DFT code, r²SCAN single point, 2 runs (4 atoms): 6 s (144 k-points) and 8 s (486 k-points) on 4 vCPUs (AMD EPYC).", "Our DFT code, r²SCAN single point with band energies, 3 runs (4 atoms): from 5 s (144 k-points, bands at 3 k-points) to 6 s (245 k-points, bands at 4 k-points) on 4 vCPUs (AMD EPYC), summing to 17 s.", "Our DFT code, HSE06 single point (4 atoms, 144 k-points): 10 s on 16 vCPUs (AMD EPYC).", "Our DFT code, r²SCAN DFPT Γ-point phonons, permittivity and Born charges with their ground state (4 atoms, 196 k-points, 600-point k-mesh for the density and further k-points of its own for the field's response): 61 s on 4 vCPUs (AMD EPYC).", "pydefect, finite-size charge corrections, 13 runs: 2 s each on 4 vCPUs (Intel Xeon), summing to 26 s.", "Its runs, timed or not, include those on the perfect crystal, and the semilocal search for the defect's structures."]}}